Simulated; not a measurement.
{"formula": "Sc2GeTe", "space_group": "R3m", "property": "optical response and colour of a metal", "method": {"name": "r²SCAN", "program": "dft", "known_error": "In our tests on 21 metals, its reflectance near 633 nm missed the measured one by 4 percentage points in the median, but by 19 to 28 in copper, TiN and AuAl₂, and in an earlier test by 38 in VN."}, "notes": ["The spectrum is that of independent particles, without local fields or spin–orbit coupling. The free electrons' damping isn't calculated, but taken as 0.1 eV. The transitions between bands are smeared by 0.1 eV, and their lifetimes, which would smooth peaks and dips, are left out.", "A reflectance is a flat surface's at normal incidence, and the colour is that of its mirror reflection in daylight. They and ε are means over polarisations. The film is free-standing and has that mean ε, and the sunlight is AM1.5G. The sphere is far smaller than the wavelength, and a value for a range is a mean over photon energy. The dip is the lowest clear local minimum from 390 to 750 nm, and its place is only rough.", "The lowest plasmon is taken as the first energy at which ε₁ rises through zero with an ε₂ under 2, or under 5 if that zero is sharp. The strongest peak of energy loss can lie far higher. Over 8 eV ε₁ often grazes zero, so the plasmon can be many eV wide, and another zero could have counted. Its energy hasn't been tested against measurement."], "caution": "The crystal's structure or ground state is in some doubt; see the notes after the results.", "values": {"unscreened_plasma_energy_of_free_electrons_eV": 1.83, "least_unscreened_plasma_energy_over_polarisations_eV": 1.59, "polarisation_of_plasmon_and_onset": "along c", "lowest_plasmon_eV": 16.29, "interband_onset_eV": 0.58, "reflectance_percent": {"450 nm": 44, "550 nm": 41, "633 nm": 39, "650 nm": 39}, "permittivity_at_633_nm": {"ε1": 8.7, "ε2": 11}, "dip_in_reflectance": {"wavelength_nm": 660, "reflectance_percent": 39}, "interband_ε2": {"0.5 eV": 0.09, "0.75 eV": 9.8, "1 eV": 16, "1.25 eV": 17, "1.5 eV": 18, "2 eV": 11, "3 eV": 12, "5 eV": 8.3}, "colour_CIELAB": {"L*": 71, "a*": -1, "b*": -3, "C*": 3}, "sunlight_absorbed_by_an_opaque_piece_percent": 56, "daylight_through_a_10_nm_film_percent": 32, "width_of_hyperbolic_range_eV": 0.0, "absorption_of_a_small_sphere_in_water_um2_per_um3": {"400 to 700 nm": 13, "700 to 1350 nm": 4.8}, "mean_interband_ε2_from_800_to_2500_nm": 13}, "structure": {"cell": {"a": 4.006, "c": 20.411}, "sites": [["Sc", "3a", 0, 0, 0], ["Sc", "3a", 0, 0, 0.191], ["Ge", "3a", 0, 0, 0.5931], ["Te", "3a", 0, 0, 0.7634]], "relaxed_in": "r²SCAN", "starting_structure": "a calculated one from the Alexandria database"}, "ground_state": {"method": "r²SCAN", "program": "dft", "energy_above_hull_meV_per_atom": 95, "magnetic_order": "none"}, "notes_on_the_results": {"notes": ["The free electrons' plasma energy is 1.83 eV (1.6 across c and 2.2 along c). The plasmon is given for light polarised along c, where the crystal conducts best. That polarisation's ε₁ first rises through zero at 0.43 eV, but with an ε₂ of 6.0 that is too damped to count as a plasmon. The lowest zero that is sharp, or has little loss, is the plasmon at 16.29 eV.", "Up to 8 eV, the mean ε₂ of the transitions between bands has local peaks of 18 at 1.4 eV, 15 at 2.6 eV and 10 at 4.6 eV. For light polarised along c, the ε₂ of the transitions between bands first reaches 1 at 0.58 eV. A clear window, in which it stays under 1 just above the plasmon, is looked for only where the plasmon lies under 5 eV.", "At 633 nm, depending on the polarisation, it reflects 36% across c and 45% along c, a contrast of 9 points.", "The absorption of a small sphere of it in water has no strong, clear peak between 0.5 and 5 eV, but rises to 56 μm² per μm³ by 5 eV. The sphere's plasmon needs ε₁ near −3.5 and a small ε₂.", "From 3.12 eV to 3.66 eV, ε₁ is negative for one polarisation and positive for another, and that is the widest of several such stretches. But to count as hyperbolic it has to be larger in size than ε₂ in both, and no such range is 0.05 eV wide. Within that stretch it comes nearest at 3.40 eV, where ε is 3.5 + 11i across c and −1.2 + 10i along c.", "The remaining notes are on the crystal's structure and ground state.", "The crystal lies 95 meV per atom above another structure of this formula, one built by analogy with a form of Sc₂CTe, in space group P6_3/mmc."]}, "run_times": {"this_property": ["r²SCAN single point with independent-particle optics (4 atoms, 784 k-points, 65 bands, k·p interpolation between the k-points): 42 s on 4 vCPUs (AMD EPYC)."]}}